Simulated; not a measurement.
{"step": "AlCl2* → AlCl* + Cl*", "face": "IrAl(110)", "about": "Part of a network of reactions for the thermal atomic layer deposition of IrAl on itself. The slab was cut from the crystal at rev-vdW-DF2's lattice (a = 3.006 Å), and is 6.5 Å thick, with its lowest 50% of atoms held and Al and Ir outermost. In rev-vdW-DF2 it had the lowest surface energy, by only 1 to 3%, of 8 endings of 5 low-index faces that aren't polar, each in its smallest cell, at chemical potentials midway between those of the film's equilibria with its two neighbouring solids. In rev-vdW-DF2's tests of this slab with Cl, CO and an adatom, a finer k-mesh than the energies' moved an energy of adsorption by up to 0.04 eV (2.2%), a wider cell (where the site was the same) by 0.02 eV (1.0%), and more held layers by 0.08 eV (4.1%), where the percentages are of those energies' mean size.", "method": "Plane-wave PAW DFT in our DFT code. rev-vdW-DF2 made the structures and vibrations, from starts that learned potentials proposed, and r²SCAN+rVV10, optB88-vdW and RPBE are single points on those structures. optB88-vdW is close kin to rev-vdW-DF2, so their agreement shows little, and RPBE has no dispersion, so it binds large fragments too weakly. A star marks what is adsorbed. Each fragment is alone in its cell on a clean face, where a film that grows is crowded and rough. Energies are electronic, with no zero-point energy unless they say so. The slab is Al32Ir32, with its lowest 32 atoms held, in a cell of 1.02 nm² by 25 Å, with a dipole correction. Its k-mesh is 2×2 shifted for structures and 3×3 for energies, which are extrapolated from a Gaussian smearing of 0.2 eV. Each energy had a search for lower electronic states. rev-vdW-DF2's also tested for a magnet, and the other methods have spin only where it found one. Wavenumbers are with the slab held still, so by the reduced mass the stretch of a bond to one of its atoms is too low, by up to about half where that atom is much the lighter. Reactants and products are each at their lowest found, and apart, from runs that aren't among those timed here. Atoms count as bonded within 1.22 times the sum of their covalent radii plus 0.1 Å, and hollows of different stacking aren't told apart.", "search": "The learned potential PET-MAD began 18 scans and 40 guesses with the bonds half made, and refined the lowest, which it also tried at 24 other places. Another learned potential climbed from 32 copies of the lowest tops. DFT tried 3 of the lowest paths, and a lower one may exist. Moves between sites and conformers are taken to be faster than the step. One calculator jumped between all these structures, which is the likely cause of any warning on its trajectory's energy.", "known_errors": ["Against 15 barriers of small molecules on Ru, Rh, Ir and NiAl, derived from measurements (three are those of functionals that match molecular beams, one of them RPBE), the mean absolute error was 0.41 eV (46% of the mean size) in rev-vdW-DF2, 0.50 (55%) in r²SCAN+rVV10, 0.35 (39%) in optB88-vdW and 0.16 (18%) in RPBE. On average rev-vdW-DF2 put the 7 from the gas 0.56 eV (77%) too low, the 5 splittings on the surface 0.29 eV (31%) too low and the 3 recombinations 0.28 eV (22%) too high. In rev-vdW-DF2, 29 differences between them of over 0.2 eV (0.87 on average) were 58% off, and 86% had the right sign. So rev-vdW-DF2 missed our pass mark (0.2 eV and 25%, with differences under 50% off and 85% right in sign). RPBE met it. Trends between faces are barely tested. No measured case had a halogen, a precursor or a large ligand, or was on Mo or a silicide.", "In all 26 whole reactions that were checked against tabulated enthalpies (of metal halides, carbonyls and RuO₄), all four methods put the way from the gaseous precursor to the film too far uphill, by a mean 1.6 to 1.9 eV a molecule (47% to 57% of the mean size). Their spread doesn't show this error, and how it's shared among the steps is unknown.", "A random 162 steps were searched again on PET-MAD alone, about three times as hard and from another seed. In rev-vdW-DF2 its top was over 0.1 eV lower (about 14% of a typical barrier) in 24, and that much higher in 11. Only 10 of the lower ones were converged saddles that lead to the products, and those were at most 0.5 eV lower.", "As a test of the program alone, VASP made r²SCAN+rVV10 single points on the same structures for 1099 steps of smaller fragments without spin. Its barriers differed from our DFT code's by a mean 0.004 eV (0.6% of their mean size), and by at most 0.03."], "outcome": "The top is a saddle that was converged on DFT's forces, with a negative curvature along its mode. DFT relaxations from its two sides gave the structures before and after it. Those could stop at 0.05 eV/Å, so either may be a shelf and no true minimum.", "top_above_the_reactants_eV": {"rev-vdW-DF2": 0.27, "r²SCAN+rVV10": 0.22, "optB88-vdW": 0.31, "RPBE": 0.34, "range": "0.12 eV, 42% of their mean size (0.09 eV without RPBE)"}, "reaction_energy_eV": {"rev-vdW-DF2": 0.11, "r²SCAN+rVV10": 0.04, "optB88-vdW": 0.19, "RPBE": 0.18, "range": "0.15 eV, 115% of their mean size (0.15 eV without RPBE)", "signs": "agree"}, "rates": {"about": "By transition-state theory, at kT/h over the highest in free energy of the top and the two sides, with no tunnelling, diffusion or count of equivalent paths. Where two fragments meet, a constant is per site, and is to be multiplied by both coverages. The adsorbate's atoms vibrate harmonically on a rigid slab, with imaginary modes and those under 50 cm⁻¹ raised to that, which understates the entropy of what is loosely bound.", "°C": [200, 300, 400], "forward": {"rev-vdW-DF2_zero_point_change_to_the_top_eV": -0.01, "rev-vdW-DF2_prefactor_over_the_top_at_300_°C_per_s": "2.7e+12", "log10_rate_constant_per_s": {"rev-vdW-DF2": [9.7, 10.2, 10.5], "r²SCAN+rVV10": [10.2, 10.6, 10.9], "optB88-vdW": [9.2, 9.8, 10.2], "RPBE": [9.0, 9.6, 10.0], "range": [1.2, 1.0, 0.9], "range_without_RPBE": [1.0, 0.8, 0.7]}}, "backward": {"rev-vdW-DF2_zero_point_change_to_the_top_eV": -0.01, "rev-vdW-DF2_prefactor_over_the_top_at_300_°C_per_s": "2.1e+12", "log10_rate_constant_per_s": {"rev-vdW-DF2": [10.7, 11.0, 11.2], "r²SCAN+rVV10": [10.5, 10.8, 11.0], "optB88-vdW": [11.1, 11.3, 11.5], "RPBE": [10.7, 11.0, 11.2], "range": [0.6, 0.5, 0.5], "range_without_RPBE": [0.6, 0.5, 0.5]}}}, "in_rev-vdW-DF2": {"apart": {"AlCl2*": "Al to 2 Al and 2 Ir; Cl to 1 Al", "AlCl*": "Al to 2 Al and 2 Ir", "Cl*": "Cl to 2 Al and 1 Ir"}, "along_the_path": {"before": {"eV_against_the_top_on_the_structures_mesh": -0.3, "parting_Al1–Cl2_Å": 2.23, "bonded": "Al to 2 Al and 2 Ir; Cl to 1 Al"}, "top": {"eV_against_the_top_on_the_structures_mesh": 0.0, "parting_Al1–Cl2_Å": 2.67, "bonded": "Al to 2 Al and 2 Ir; Cl to 1 Al"}, "after": {"eV_against_the_top_on_the_structures_mesh": -0.13, "parting_Al1–Cl2_Å": 3.34, "bonded": "Al to 2 Al and 2 Ir; Cl to 1 Al and 1 Ir"}}, "at_the_top": {"bonds_to_the_slab_Å": {"Al1–Ir(s)": [2.46, 2.52], "Al1–Al(s)": [2.75, 3.04], "Cl2–Al(s)": [2.4]}, "own_bonds_Å": {"Al1–Cl2": 2.67, "Al1–Cl3": 2.1}, "bader_charge_e": 0.49, "bader_charges_e": {"Al1": 2.02, "Cl2": -0.73, "Cl3": -0.8}, "work_function_eV": {"clean": 5.22, "with_it": 5.62}, "d_band_centre_of_the_bonded_atoms_when_clean_eV": -1.69, "largest_move_of_a_slab_atom_Å": 0.14, "wavenumbers_cm-1": "100i 53 65 79 141 176 197 231 562", "structure_Å": "Al1 0.00 0.00 1.81; Cl2 2.39 -1.16 2.12; Cl3 -0.49 0.28 3.84; Al(s) -2.02 1.31 -0.05; Al(s) 1.52 -1.26 -0.11; Ir(s) -1.09 -1.16 -0.14; Ir(s) 0.62 1.29 -0.19"}}, "run_times": ["a search for a fragment's poses with the learned potential PET-MAD (67 atoms): 526 s on 16 vCPUs (Intel Xeon).", "a search for a step's saddles with the learned potential PET-MAD (67 atoms): 253 s on 16 vCPUs (AMD EPYC).", "rev-vdW-DF2 search for a saddle and its ends in our DFT code, with the learned potential PET-MAD choosing the steps (67 atoms): 419 s on 16 vCPUs (AMD EPYC).", "rev-vdW-DF2 relaxation of a slab in our DFT code (64 atoms): 18 s on 16 vCPUs (AMD EPYC).", "rev-vdW-DF2 single point on a slab in our DFT code, with a search for lower electronic states, 3 runs (64 to 67 atoms): 13 to 466 s each on 16 vCPUs (AMD EPYC).", "r²SCAN+rVV10 single point on a slab in our DFT code, with a search for lower electronic states, 2 runs (64 to 67 atoms): 79 to 122 s each on 16 vCPUs (AMD EPYC, Intel Xeon).", "optB88-vdW single point on a slab in our DFT code, with a search for lower electronic states, 2 runs (64 to 67 atoms): 30 to 33 s each on 16 vCPUs (AMD EPYC).", "RPBE single point on a slab in our DFT code, with a search for lower electronic states, 2 runs (64 to 67 atoms): 19 to 43 s each on 16 vCPUs (AMD EPYC, Intel Xeon).", "searches for saddles and their ends with a learned potential, and not DFT (67 atoms): 5 s on one shared H100.", "rev-vdW-DF2 force constants of an adsorbate by finite differences in our DFT code (67 atoms): 172 s on 16 vCPUs (AMD EPYC)."]}